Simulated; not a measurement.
{"formula": "BaF2", "space_group": "Fm-3m", "property": "point defect", "of": {"defect": "S on F's site"}, "method": {"name": "r²SCAN supercell at one k-point, searched from several starting structures in PBEsol, relaxed in VASP, given its energies by single points in our DFT code, corrected for its size, and set against HSE06's band edges", "program": "VASP 6.6.1 for the supercells' structures, with our DFT code for their energies, our DFT code for the band edges and the permittivity, and pydefect 0.10.1 for the correction", "known_error": "Twenty-four acceptors' levels were 0.26 eV from measured ones on average, and mostly too deep; formation energies were 0.5 eV off for Schottky and Frenkel pairs, nearly all in halides, and a like calculation of neutral oxygen vacancies was 0.8 eV off. All those tests but the oxygen vacancies' had VASP's energies for the supercells, and not our DFT code's. The cells weren't relaxed again in our DFT code, which would usually change the energies only slightly. A capture's relaxation and emission peak are more sensitive to that."}, "notes": ["The remaining notes are on the crystal's structure and ground state.", "The gap of a halide in r²SCAN is typically 25 to 35% too narrow, by our tests."], "structure": {"cell": {"a": 6.194}, "sites": [["Ba", "4a", 0, 0, 0], ["F", "8c", 0.25, 0.25, 0.25]], "relaxed_in": "r²SCAN", "starting_structure": "a measured one from the Crystallography Open Database"}, "values": {"host_band_gap_eV": 8.77, "stable_charges": [3, 2, 1, 0, -1], "further_charges_may_be_stable": true, "transition_levels": [{"charges": "+3/+2", "above_valence_band_eV": 2.47, "below_conduction_band_eV": 6.29}, {"charges": "+2/+1", "above_valence_band_eV": 2.86, "below_conduction_band_eV": 5.91}, {"charges": "+1/0", "above_valence_band_eV": 3.56, "below_conduction_band_eV": 5.21}, {"charges": "0/-1", "above_valence_band_eV": 4.63, "below_conduction_band_eV": 4.13}], "formation_energy_with_fermi_level_at_valence_band_top_eV": {"+3": -6.12, "+2": -3.65, "+1": -0.79, "0": 2.77, "-1": 7.4}, "formation_energy_with_fermi_level_in_mid_gap_eV": 2.77, "growth_for_these_energies": {"favours_the_defect": "most", "chemical_potentials_from_elements_at_0_K_eV": {"S": 0.0, "F": -3.72}, "in_equilibrium_with": ["solid BaSF"]}, "unpaired_electrons": {"+3": 0, "+2": 1, "+1": 0, "0": 1, "-1": 0}, "capture_of_a_carrier": {"charge_before": -1, "captures": "hole", "zero_phonon_line_eV": 4.63, "relaxation_energy_eV": 1.16, "mean_phonon_energy_meV": 31, "huang_rhys_factor": 37.3, "classical_barrier_to_nonradiative_capture_eV": 2.6, "emission_peak_if_radiative_eV": 3.47, "emission_width_at_300_K_eV": 0.61}}, "ground_state": {"method": "r²SCAN", "program": "our DFT code", "energy_above_hull_meV_per_atom": 0, "magnetic_order": "none"}, "notes_on_the_results": {"notes": ["Charges from +3 to −1 were calculated, in a supercell of 48 atoms whose images lie 10.7 Å apart. There, at one mean-value k-point, away from Γ, VASP relaxed 16 defect structures with PBEsol, and then, with r²SCAN, the best at each charge that the defect held. A relaxation stops, often at its first step in the second functional, once it is predicted to gain under 4 meV more in the first or 8 meV in the second, and that gain is counted. One that runs out of steps may have up to 50 meV left. The size correction (after Kumagai and Oba) uses a static permittivity of 7.7.", "Aligned by the mean electrostatic potential, HSE06's valence-band top lies 1.02 eV below r²SCAN's, and its conduction-band bottom 0.39 eV above r²SCAN's, whose gap is 7.35 eV with the supercell's settings. Unless it is said below, a deep level stays put while those edges move, so its depth changes by that edge's shift.", "The formation energies and levels are from single points in our DFT code with r²SCAN, at the same k-point, on the structures that VASP relaxed: the perfect cell's and the defect's at charges of +3, +2, +1, 0 and −1. The elements' energies are our DFT code's too, as the chemical potentials are. The structures, the spins, the orbitals that decide which states count and the relaxation that follows a capture are VASP's. So are r²SCAN's own gap and band edges above, and the energy by which the perfect crystal traps a carrier, which therefore compares only roughly with the energies here.", "At a charge of −1, it has 4 Ba at 2.83 Å and 6 F at 3.24 Å, where F had 4 Ba at 2.68 Å and 6 F at 3.10 Å. At a charge of 0, with one unpaired electron and 83% of the atoms' spin on one S, it has 4 Ba at 2.94 Å and 6 F at 2.99 to 3.17 Å, where F had 4 Ba at 2.68 Å and 6 F at 3.10 Å. At a charge of +1, it has 3 F at 1.77 to 2.88 Å, where F had 4 Ba at 2.68 Å and 6 F at 3.10 Å (of which 4 Ba are now 2.94 to 4.66 Å away and 3 F are now 4.26 to 4.64 Å away), and lies 2.0 Å off the site. At a charge of +2, with one unpaired electron and 69% of the atoms' spin on one S, it has 4 F at 1.82 to 2.71 Å, where F had 4 Ba at 2.68 Å and 6 F at 3.10 Å (of which 4 Ba are now 3.19 to 5.16 Å away and 3 F are now 4.75 to 4.91 Å away), and lies 2.4 Å off the site, and one F atom has moved 1.1 Å towards the defect's site. At a charge of +3, it has 4 F at 1.83 to 1.96 Å and 1 Ba at 2.86 Å, where F had 4 Ba at 2.68 Å and 6 F at 3.10 Å (of which 3 Ba are now 3.58 to 4.78 Å away and 3 F are now 4.32 to 4.75 Å away), and lies 2.2 Å off the site, and one F atom has moved 2.1 Å towards the defect's site.", "At a charge of −1 the defect can capture a hole from the valence-band top, which frees 4.63 eV. The atoms then move, by 3.7 amu^½ Å in mass-weighted distance, and give 1.16 eV to phonons, so the emission peaks at 3.47 eV. Of that relaxation, 0.62 eV is the correction for the cell's size, mostly for the ions' polarisation beyond it. The motion and its forces are only those within the cell. By the forces that set off that motion, the phonons' mean energy is 31 meV, and so the Huang–Rhys factor is 37. That makes the band 0.45 eV wide at half its height in the cold, and 0.61 eV at 300 K. The two states' parabolas cross 2.6 eV up, which is the classical barrier to capture without light. Any error in HSE06's gap passes into these energies. Stiff modes rule the phonons' mean energy, so the Huang–Rhys factor is a lower bound. The hole is taken from its band's edge, though by this method it first traps itself in this crystal, by 1.61 eV, which would lower the zero-phonon line by as much. In our tests in GaN, this method's emission peaks were 0.15 to 0.9 eV too low.", "F₂ is taken as no richer than at 1000 K and 1 bar, and all else is at 0 K. With the Fermi level less than 2.04 eV above the valence-band top, or less than 1.37 eV below the conduction-band bottom, its energy is below zero, so it would form until it had pushed the Fermi level back.", "The size correction reaches 2.6 eV, so the energy at a charge of +3 is less sure. No charge more positive than +3 was calculated, though it may reach one, so a level may be missing, and the formation energy too high. At a charge of +1, +2 and +3 it has moved so far that it is really an interstitial beside a vacancy. Only the nearest neighbours are listed, so longer bonds may be left out. HSE06 often makes so wide a gap too narrow, by a few tenths of an eV or, in the widest, by over 2 eV, so levels may lie further from one edge or both than is given, and one just inside the true gap may be missed. The edges' error also passes into the formation energies of charged states, and of those with a shallow or localised carrier."]}, "run_times": {"this_property": ["Our DFT code, r²SCAN single point, 7 runs: from 4 s (3 atoms, 6×6×6 k-mesh) to 28 s (48 atoms, 1 k-point, spin-polarised) on 4 vCPUs, summing to 1.8 min.", "Our DFT code, HSE06 single point with band energies (3 atoms, 5×5×5 k-mesh, bands at 2 k-points): 8 s on 16 vCPUs (AMD EPYC).", "Our DFT code, r²SCAN single point with band energies (3 atoms, 7×7×7 k-mesh, bands at 4 k-points): 4 s on 4 vCPUs (AMD EPYC).", "Our DFT code, r²SCAN DFPT Γ-point phonons, permittivity and Born charges with their ground state (3 atoms, 6×6×6 k-mesh, further k-points of its own for the field's response): 9 s on 4 vCPUs (AMD EPYC).", "pydefect, finite-size charge corrections, 18 runs: 1 to 3 s each on 4 vCPUs, summing to 41 s.", "Its runs, timed or not, include those on the perfect crystal, and any on an element, but not those behind its hull of competing phases."]}}